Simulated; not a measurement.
{"material": "amorphous SiO₂/largely crystalline HfO₂ with an oxide layer of 50% In and 50% U", "family": "dipole layers between amorphous silica and largely crystalline hafnia", "design": {"dopant": "U", "codopant": "In", "share": 50}, "added_cations_1e14_per_cm2": {"In": 3.63, "U": 3.63}, "method": "Learned potentials made this structure. NEP89 quenched the two films, and PET-MAD relaxed them, and then, with every mass set to 25 u, melted the middle of the stack at 5000 K, held it at 3200 K for 4.5 ps, cooled it to 1400 K in 9 ps and then to 100 K, and relaxed it. r²SCAN at 500 eV (PAW, Γ point, dipole correction) then relaxed it for up to 12 steps, towards 0.12 eV/Å. Atoms tagged 0 stayed where the potentials put them, and those tagged 2 moved as one body. The undoped stacks' and crystalline oxides' values were calculated beforehand in the DFT code, with the same PAW files. A threshold shift is the vacuum step of a blank, which is the same stack with a layer of HfO₂, less this stack's.", "check_against_measurements": "This method missed its check: for six elements, differences between mean shifts were 0.32 V off, where 0.25 was allowed and predicting no change gives 0.44. That supports a large change's direction, and not its size. The other quantities are unchecked. No measured shift was compared for In. No measured shift was compared for U.", "limits": "There is no silicon channel, gate metal or fixed charge, and the layer was put at the interface by hand. The potentials have no explicit long-range electrostatics. PET-MAD's energies favour large dipoles more than r²SCAN's do, so it probably exaggerates differences between layers. The slab's free faces can set its gap. The melt's height is fixed by an assumed volume for each oxide, which the added thickness mostly repeats.", "note": "This is one small glass. Its step scatters from glass to glass by 0.6 to 1.2 V, depending on the layer, so only the mean of many is a prediction. A state's shares are as the DFT code divides it among the atoms, and another division would give other shares.", "zero_of_the_shifts": "The blank only adds HfO₂ to HfO₂, which should shift nothing, yet its vacuum step lies 0.26 ± 0.05 V from that of the stack with no layer, for an unknown cause. So the zero of these shifts is unsure by about that much, and those from the blank were mostly more negative than the measured ones. This layer's mean shift is negative from the blank and positive from the stack with no layer, so the calculation doesn't show which way it moves a threshold.", "threshold_shift_of_all_cells_V": {"mean": -0.14, "standard_error": 0.062, "cells": 125, "mean_from_the_stack_with_no_layer": 0.115}, "r2SCAN": {"vacuum_step_hafnia_less_silica_eV": -1.378, "slab_gap_eV": 1.775, "highest_filled_state_shares": {"Si": 0.0, "O": 0.95, "Hf": 0.04, "U": 0.0, "In": 0.0}, "lowest_empty_state_shares": {"Si": 0.0, "O": 0.11, "Hf": 0.01, "U": 0.88, "In": 0.0}, "threshold_shift_V": -0.417, "largest_force_left_eV_per_angstrom": 1.402, "dopants": {"In": {"effective_coordination_number": 4.48, "oxygen_bond_angstrom": 2.108, "share_of_its_oxygens_on_Si": 0.44, "share_of_its_oxygens_on_Hf": 0.44}, "U": {"effective_coordination_number": 4.75, "oxygen_bond_angstrom": 2.043, "share_of_its_oxygens_on_Si": 0.1, "share_of_its_oxygens_on_Hf": 0.65}}, "Si_O_Si_bridges": 44, "oxygens_on_one_Si": 8, "O_O_bonds": 0}, "structure_from_the_learned_potentials": {"cell_angstrom": [10.5, 10.5, 30.0], "elements": "Si O O Si O O Si O O O O O O O O O O O Si Si O Si O O O O Si Si O O Si O O Si Si O Si O Si Si O O O O Si Si O O O O O O O Si Si O O O Si Si Si O O Si O O O Si O O O Si O O O O Hf O O O O Hf O O O O Hf O O O O O O Hf O Hf O O Hf O O O O Hf Hf Hf Hf Hf O Hf Hf Hf Hf O Hf Hf Hf O Hf O O O O Hf O Hf O O O O O O O O O O Hf O O Hf O Hf O O U In O O O U U O O O In O O O O O O O In O O In O O U O", "tags": "00100110100011011001000010011011101100100111100001101101110010010111010111121121111211222212122221221222112121112122112211122111221212221122211211111111111111111111111111", "positions_angstrom": [[9.808, 4.388, 6.158], [6.827, 3.411, 7.952], [9.387, 6.671, 12.197], [0.954, 9.727, 6.605], [6.502, 7.398, 5.61], [4.994, 6.977, 10.01], [2.941, 4.44, 9.26], [2.878, 5.903, 8.514], [8.705, 7.547, 9.922], [0.759, 0.532, 5.62], [5.803, 4.938, 6.161], [9.678, 7.114, 7.613], [4.355, 5.828, 12.709], [1.759, 5.947, 12.736], [9.866, 4.404, 7.773], [2.953, 8.345, 9.252], [9.337, 1.671, 12.038], [4.779, 7.23, 7.447], [6.358, 0.833, 6.593], [8.618, 0.431, 11.312], [8.28, 4.0, 5.764], [10.03, 7.358, 6.05], [0.396, 3.266, 5.665], [7.738, 0.859, 7.492], [6.258, 4.247, 10.448], [0.888, 8.255, 5.924], [6.811, 3.658, 6.355], [10.036, 7.002, 10.761], [1.993, 10.138, 11.063], [4.859, 0.7, 7.31], [0.012, 4.318, 9.229], [3.515, 8.212, 11.754], [1.28, 1.815, 14.44], [3.263, 0.778, 7.744], [5.821, 3.308, 9.245], [3.066, 4.556, 10.854], [3.914, 7.117, 8.79], [10.159, 9.804, 7.627], [5.658, 0.643, 10.855], [6.037, 6.415, 6.805], [4.265, 3.652, 8.771], [0.202, 3.676, 12.786], [5.876, 1.717, 9.672], [1.511, 3.727, 9.009], [5.09, 8.115, 11.182], [0.844, 1.93, 6.47], [7.196, 6.24, 7.963], [6.655, 10.052, 5.612], [10.175, 5.834, 5.484], [1.847, 2.024, 11.698], [0.13, 5.756, 9.934], [2.39, 1.992, 7.033], [0.84, 7.952, 10.87], [2.819, 1.005, 10.927], [7.415, 8.677, 6.007], [7.025, 0.66, 11.718], [9.587, 3.496, 10.278], [3.116, 1.092, 9.331], [9.21, 0.554, 8.139], [8.287, 7.394, 8.382], [9.386, 3.264, 11.869], [6.299, 2.237, 5.749], [8.869, 8.301, 5.362], [2.276, 8.617, 10.703], [10.222, 1.77, 7.67], [4.289, 1.046, 11.644], [5.456, 9.549, 10.486], [1.535, 2.721, 13.141], [7.6, 8.695, 7.649], [8.94, 0.459, 9.721], [2.43, 9.941, 7.273], [3.031, 4.994, 12.396], [3.048, 0.066, 20.782], [9.437, 6.406, 16.524], [2.679, 0.136, 16.689], [6.332, 9.031, 24.626], [10.284, 1.173, 19.926], [4.632, 2.965, 20.072], [2.834, 9.034, 24.628], [6.744, 7.7, 19.845], [9.873, 9.993, 21.027], [1.235, 1.588, 16.444], [2.725, 5.147, 20.97], [4.579, 6.628, 22.624], [5.389, 9.784, 16.395], [8.363, 5.068, 18.679], [4.577, 2.63, 24.2], [9.83, 6.592, 24.585], [1.08, 9.353, 22.815], [2.83, 3.779, 24.638], [0.585, 4.659, 15.423], [6.328, 1.337, 24.571], [6.37, 5.197, 20.98], [2.831, 10.468, 23.095], [1.073, 1.382, 22.615], [6.332, 10.468, 23.098], [4.576, 1.378, 22.615], [9.992, 5.851, 21.001], [9.832, 10.472, 23.101], [9.832, 9.036, 24.633], [8.688, 0.658, 18.924], [4.582, 9.351, 22.809], [8.081, 1.381, 22.619], [4.582, 7.884, 24.205], [4.552, 4.867, 20.222], [2.658, 9.884, 18.789], [1.078, 2.63, 24.205], [9.663, 4.498, 17.289], [6.325, 3.779, 24.628], [0.293, 7.99, 21.023], [7.998, 6.192, 20.243], [3.891, 4.503, 16.628], [8.083, 7.884, 24.206], [9.894, 2.37, 17.0], [6.329, 5.219, 23.104], [2.829, 5.22, 23.111], [4.745, 1.082, 20.497], [0.445, 7.416, 14.424], [1.081, 7.886, 24.21], [9.829, 1.34, 24.576], [1.53, 8.462, 19.732], [3.678, 8.742, 14.749], [8.029, 9.251, 15.105], [9.831, 5.222, 23.111], [8.084, 6.63, 22.623], [7.861, 7.608, 16.297], [5.968, 4.441, 14.035], [8.049, 6.714, 14.351], [8.081, 4.104, 22.818], [8.085, 9.353, 22.813], [9.208, 7.89, 19.862], [2.831, 6.591, 24.581], [1.214, 0.914, 18.61], [2.826, 1.337, 24.566], [1.08, 4.106, 22.823], [6.334, 6.589, 24.576], [4.394, 7.896, 16.382], [4.413, 0.593, 18.563], [4.576, 4.102, 22.813], [8.079, 2.633, 24.205], [9.828, 3.781, 24.637], [7.802, 9.354, 19.75], [10.34, 10.394, 16.317], [1.077, 6.633, 22.627], [9.968, 5.749, 14.33], [0.922, 4.517, 20.195], [5.272, 1.46, 14.619], [3.42, 6.159, 15.663], [6.094, 6.892, 16.499], [6.998, 3.022, 14.604], [8.585, 0.465, 16.626], [8.136, 4.022, 12.589], [6.961, 1.366, 16.898], [2.829, 3.688, 13.375], [2.594, 7.348, 13.927], [9.118, 9.562, 11.935], [8.502, 4.219, 15.407], [0.892, 4.62, 18.184], [10.169, 2.971, 20.476], [6.31, 7.599, 12.144], [5.463, 3.349, 16.349], [4.257, 5.26, 18.357], [8.1, 8.38, 13.135], [7.893, 9.086, 17.732], [3.574, 8.331, 18.074], [6.323, 5.382, 12.108], [6.396, 0.004, 20.85], [2.898, 2.75, 16.667], [4.639, 1.065, 16.432], [8.226, 1.599, 14.655]]}, "structure_after_r2SCAN": {"cell_angstrom": [10.5, 10.5, 30.0], "elements": "Si O O Si O O Si O O O O O O O O O O O Si Si O Si O O O O Si Si O O Si O O Si Si O Si O Si Si O O O O Si Si O O O O O O O Si Si O O O Si Si Si O O Si O O O Si O O O Si O O O O Hf O O O O Hf O O O O Hf O O O O O O Hf O Hf O O Hf O O O O Hf Hf Hf Hf Hf O Hf Hf Hf Hf O Hf Hf Hf O Hf O O O O Hf O Hf O O O O O O O O O O Hf O O Hf O Hf O O U In O O O U U O O O In O O O O O O O In O O In O O U O", "tags": "00100110100011011001000010011011101100100111100001101101110010010111010111121121111211222212122221221222112121112122112211122111221212221122211211111111111111111111111111", "positions_angstrom": [[9.808, 4.388, 6.158], [6.827, 3.411, 7.952], [9.556, 6.699, 12.236], [0.954, 9.727, 6.605], [6.502, 7.398, 5.61], [5.033, 6.958, 9.985], [2.946, 4.447, 9.256], [2.878, 5.903, 8.514], [8.72, 7.526, 9.928], [0.759, 0.532, 5.62], [5.803, 4.938, 6.161], [9.678, 7.114, 7.613], [4.504, 5.679, 12.804], [1.985, 5.982, 12.882], [9.866, 4.404, 7.773], [3.004, 8.368, 9.272], [9.426, 1.632, 12.051], [4.779, 7.23, 7.447], [6.358, 0.833, 6.593], [8.66, 0.429, 11.31], [8.28, 4.0, 5.764], [10.03, 7.358, 6.05], [0.396, 3.266, 5.665], [7.738, 0.859, 7.492], [6.268, 4.222, 10.465], [0.888, 8.255, 5.924], [6.811, 3.658, 6.355], [10.076, 7.005, 10.742], [2.089, 10.091, 11.154], [4.859, 0.7, 7.31], [0.021, 4.303, 9.227], [3.614, 8.133, 11.755], [1.43, 1.713, 14.313], [3.263, 0.778, 7.744], [5.827, 3.303, 9.244], [3.08, 4.656, 10.843], [3.914, 7.117, 8.79], [10.159, 9.804, 7.627], [5.704, 0.645, 10.853], [6.037, 6.415, 6.805], [4.265, 3.652, 8.771], [0.293, 3.671, 12.788], [5.879, 1.711, 9.663], [1.526, 3.717, 9.025], [5.195, 8.091, 11.145], [0.844, 1.93, 6.47], [7.196, 6.24, 7.963], [6.655, 10.052, 5.612], [10.175, 5.834, 5.484], [1.869, 2.03, 11.579], [0.143, 5.746, 9.922], [2.39, 1.992, 7.033], [0.904, 7.925, 10.845], [2.87, 0.968, 10.918], [7.415, 8.677, 6.007], [7.077, 0.664, 11.699], [9.618, 3.482, 10.303], [3.133, 1.045, 9.33], [9.21, 0.554, 8.139], [8.287, 7.394, 8.382], [9.465, 3.228, 11.897], [6.299, 2.237, 5.749], [8.869, 8.301, 5.362], [2.342, 8.584, 10.738], [10.222, 1.77, 7.67], [4.333, 1.032, 11.646], [5.513, 9.542, 10.487], [1.606, 2.677, 13.052], [7.6, 8.695, 7.649], [8.967, 0.458, 9.723], [2.43, 9.941, 7.273], [3.142, 4.931, 12.413], [3.78, 0.377, 20.767], [10.246, 6.708, 16.423], [3.275, 0.318, 16.522], [7.1, 9.383, 24.576], [10.871, 1.519, 19.708], [5.37, 3.305, 20.082], [3.602, 9.385, 24.578], [7.502, 8.007, 19.914], [10.611, 10.402, 20.936], [1.633, 1.529, 16.286], [3.496, 5.504, 20.952], [5.347, 6.98, 22.574], [5.809, 10.36, 16.164], [9.22, 5.449, 18.583], [5.345, 2.982, 24.15], [10.598, 6.944, 24.535], [1.849, 9.704, 22.765], [3.598, 4.13, 24.588], [1.184, 4.894, 15.341], [7.096, 1.689, 24.521], [7.187, 5.488, 20.913], [3.599, 10.82, 23.045], [1.841, 1.734, 22.565], [7.101, 10.82, 23.048], [5.344, 1.729, 22.565], [10.782, 6.182, 20.932], [10.6, 10.824, 23.051], [10.6, 9.387, 24.583], [9.182, 1.009, 18.863], [5.35, 9.702, 22.759], [8.849, 1.733, 22.569], [5.35, 8.236, 24.155], [5.328, 5.204, 20.232], [3.358, 10.143, 18.807], [1.846, 2.982, 24.155], [10.47, 4.738, 17.211], [7.093, 4.131, 24.578], [1.037, 8.332, 21.019], [8.787, 6.514, 20.208], [3.721, 4.844, 16.925], [8.851, 8.236, 24.156], [10.587, 2.657, 17.104], [7.097, 5.57, 23.054], [3.597, 5.571, 23.061], [5.456, 1.416, 20.449], [1.074, 7.785, 14.306], [1.849, 8.238, 24.16], [10.597, 1.691, 24.526], [2.38, 8.654, 19.81], [4.61, 8.72, 14.435], [8.344, 9.497, 15.172], [10.599, 5.574, 23.062], [8.852, 6.982, 22.573], [8.571, 7.89, 16.399], [6.547, 5.014, 14.319], [8.649, 7.004, 14.509], [8.849, 4.456, 22.768], [8.853, 9.705, 22.763], [9.979, 8.242, 19.805], [3.599, 6.943, 24.531], [1.767, 0.904, 18.487], [3.595, 1.689, 24.516], [1.848, 4.457, 22.773], [7.102, 6.94, 24.526], [5.081, 8.181, 16.272], [4.941, 1.018, 18.516], [5.344, 4.453, 22.763], [8.847, 2.984, 24.155], [10.596, 4.133, 24.587], [8.529, 9.673, 19.816], [10.608, 10.516, 16.334], [1.845, 6.985, 22.577], [10.606, 6.122, 14.284], [1.76, 4.974, 20.078], [6.056, 2.136, 14.525], [3.892, 6.477, 15.799], [6.781, 7.277, 16.607], [7.483, 3.474, 14.871], [8.891, 0.753, 16.6], [8.198, 3.97, 12.62], [7.38, 1.865, 16.952], [2.929, 3.591, 13.298], [3.242, 7.386, 13.886], [9.122, 9.532, 11.91], [9.069, 4.536, 15.594], [1.906, 5.061, 17.981], [11.08, 3.357, 20.1], [6.403, 7.547, 12.111], [5.395, 3.547, 16.604], [4.8, 5.553, 18.418], [8.105, 8.458, 13.196], [8.427, 9.427, 17.779], [4.275, 8.69, 17.943], [6.46, 5.318, 12.135], [7.1, 0.33, 20.814], [3.077, 2.88, 16.482], [5.014, 1.585, 16.36], [8.83, 2.009, 14.845]]}, "run_times": ["melt and quench of 2 cells with the learned potential PET-MAD, 64 runs (170 atoms): 2,720 to 5,560 s each on 4 vCPUs (AMD EPYC, Intel Xeon).", "r²SCAN relaxation, 128 runs (170 atoms): 458 to 3,159 s each on 16 vCPUs (AMD EPYC, Intel Xeon).", "HSE06 single point, 4 runs (170 atoms): 828 to 1,350 s each on 16 vCPUs (AMD EPYC, Intel Xeon)."]}